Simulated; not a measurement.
{"formula": "MoB", "space_group": "I4_1/amd", "property": "relaxed structure and formation energy", "method": {"name": "r²SCAN", "program": "dft", "known_error": "On alloys and other crystals with few anions or none in our tests, it missed measured formation enthalpies by 0.05 eV per atom and volumes by 1.5% on average."}, "notes": ["A learned potential took the relaxation's first steps, and DFT finished it. No distortion of lower symmetry was looked for, except any that an order of spins or orbitals brings, so the crystal may be unstable against one.", "The hull is built from a list of measured and predicted phases of these elements, in the same method. Most of those were relaxed by a learned potential and then loosely by DFT, which in a few left the potential's cell as it was.", "In our tests the cohesive energies of 22 transition metals missed by 0.4 eV per atom on average, and a compound carries its elements' errors in proportion.", "The states at the Fermi level are averaged over about 0.1 eV.", "The formation energy is relative to bcc Mo and α-rhombohedral B."], "values": {"formation_energy_eV_per_atom": -0.525, "energy_above_hull_meV_per_atom": 0, "cohesive_energy_eV_per_atom": 6.44, "band_gap_eV": 0.0, "states_at_fermi_level_per_eV_per_atom": 0.31, "unenhanced_sommerfeld_coefficient_mJ_per_K2_per_mol_of_atoms": 0.73, "density_g_per_cm3": 8.61, "volume_Å3_per_atom": 10.29, "magnetic_order": "none", "dimensions_of_bonding": 3, "is_polar": false, "nearest_neighbours_Å": {"B–B": 1.87, "Mo–B": 2.31}, "neighbours": {"Mo": "7 B (4 at 2.31, 2 at 2.33 and 1 at 2.51 Å) and 10 Mo (4 at 2.85, 2 at 2.89 and 4 at 3.12 Å)", "B": "2 B at 1.87 Å (113° apart) and 7 Mo (4 at 2.31, 2 at 2.33 and 1 at 2.51 Å)"}, "lowest_mixture_of_other_formulas": [{"formula": "Mo3B4", "space_group": "Immm", "share_of_atoms": 0.583, "formation_energy_eV_per_atom": -0.432, "structure_is_by_analogy": true}, {"formula": "Mo3B2", "space_group": "P4/mbm", "share_of_atoms": 0.417, "formation_energy_eV_per_atom": -0.399, "structure_is_from": "the Materials Project"}], "energy_above_that_mixture_meV_per_atom": -107}, "measured": ["Measured at an unlisted temperature: a = 3.105 Å and c = 16.970 Å (Wyckoff, Crystal Structures, volume 1, 1963; COD 9008953). The relaxed volume is 0.6% larger. In the measured cell, the relaxed fractional coordinates put every atom within 0.13 Å of its measured place.", "The measured enthalpy of formation is −0.538 eV per atom, at 298 K, taken here to be of the form with space group I4_1/amd (quoted by Kota et al., Physical Review B, 2017).", "The measured bulk modulus is 311 GPa, by high-pressure x-ray diffraction (Anand Kumar et al., Materials Research Express, 2019).", "The measured hardness is 23 GPa, under a load of 0.49 N (quoted by Akopov, thesis, 2018).", "A measured enthalpy of formation is usually for about 298 K, and from the elements in their standard states. It includes zero-point motion and the heat that the compound and its elements take up from 0 K, which a calculated formation energy leaves out.", "Measured on MoB (phase not stated): Sommerfeld coefficient 1.16 mJ/(K²·mol of atoms).", "Measured: band gap 0 eV (α, metallic, no gap).", "Measured: density 8.77 g/cm³ (α, tetragonal).", "Measured: density 8.8 g/cm³ (α).", "Measured: density 8.65 g/cm³ (α).", "Measured: formation enthalpy -104 kJ/mol (at 298 K).", "Measured: volume 10.23 Å³/atom (diffraction)."], "structure": {"origin_choice": 2, "cell": {"a": 3.115, "c": 16.962}, "sites": [["Mo", "8e", 0, 0.25, 0.0718], ["B", "8e", 0, 0.25, 0.2196]], "relaxed_in": "r²SCAN", "before_relaxation": {"source": "a measured one from the Crystallography Open Database", "space_group": "I4_1/amd", "origin_choice": 2, "cell": {"a": 3.105, "c": 16.97}, "sites": [["Mo", "8e", 0, 0.25, 0.072], ["B", "8e", 0, 0.25, 0.227]]}}, "notes_on_the_results": {"notes": ["Another structure of this formula, one from the Materials Project in space group Cmcm, lies 12 meV per atom above the crystal.", "The relaxed crystal is itself among the listed phases, one from the Materials Project, and the Materials Project or the COD lists a sample in its space group.", "No lower state came from starting with parallel spins."]}, "run_times": {"relaxation_and_ground_state": ["r²SCAN single point, 5 runs (8 atoms): from 4 s (512 k-points, light settings) to 20 s (512 k-points, spin-polarised, light settings) on 4 vCPUs, summing to 46 s.", "r²SCAN relaxation (8 atoms, 576 k-points, 4 steps): 10 s on 4 vCPUs (AMD EPYC).", "r²SCAN single point with band energies (8 atoms, 675 k-points, bands at 255 k-points): 12 s on 4 vCPUs (AMD EPYC).", "Together these used 4.5 vCPU-minutes."]}}